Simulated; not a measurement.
{"formula": "InGaTe", "space_group": "P3m1", "property": "band gap", "method": {"name": "HSE06, without phonons or spin–orbit coupling, but for the values that name the coupling", "program": "dft", "known_error": "In our tests HSE06 closed several narrow gaps, of up to 0.3 eV, and an optical one of 0.75 eV. A zero can also be false where the real crystal has a lower symmetry."}, "notes": ["The calculation keeps the crystal's symmetry, so it could miss a gap that needs orbitals or charges to order, or atoms to pair."], "structure": {"cell": {"a": 4.194, "c": 5.274}, "sites": [["In", "1a", 0, 0, 0], ["Ga", "1b", "1/3", "2/3", 0.3225], ["Te", "1c", "2/3", "1/3", 0.625]], "relaxed_in": "r²SCAN+rVV10", "starting_structure": "a calculated one from the Alexandria database"}, "values": {"band_gap_eV": 0.0, "band_gap_with_spin_orbit_eV": 0.0}, "ground_state": {"method": "r²SCAN+rVV10", "program": "dft", "energy_above_hull_meV_per_atom": 109, "band_gap_eV": 0.0, "band_gap_with_spin_orbit_eV": 0.0, "magnetic_order": "none"}, "notes_on_the_results": {"notes": ["When HSE06 is made self-consistent with spin–orbit coupling, there is still no gap."]}, "run_times": {"this_property": ["HSE06 single point with band energies (3 atoms, 240 k-points, bands at 3 k-points): 25 s on 16 vCPUs (AMD EPYC).", "r²SCAN+SOC single point with band energies (3 atoms, 448 k-points, with a search for the band edges over many further k-points): 8 s on 16 vCPUs (AMD EPYC).", "HSE06+SOC single point with band energies (3 atoms, 240 k-points, bands at 1 k-point): 98 s on 16 vCPUs (AMD EPYC).", "r²SCAN single point, 2 runs (3 atoms): 6 s (144 k-points) and 30 s (3,159 k-points) on 4 vCPUs (AMD EPYC).", "r²SCAN single point with band energies (3 atoms, 800 k-points, bands at 330 k-points): 22 s on 4 vCPUs (AMD EPYC).", "Together these used 39 vCPU-minutes."]}}